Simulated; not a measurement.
{"fragment": "SiH2Cl2", "formula": "SiH2Cl2", "face": "Ir(111)", "about": "Part of a network of reactions for the thermal atomic layer deposition of Ir on itself. The slab was cut from the crystal at rev-vdW-DF2's lattice (a = 3.859 Å), and is 11.1 Å thick, with its lowest 67% of atoms held. In rev-vdW-DF2's tests of this slab with Cl, CO and an adatom, a finer k-mesh than the energies' moved an energy of adsorption by up to 0.02 eV (1.0%), a wider cell (where the site was the same) by 0.05 eV (2.3%), and more held layers by 0.06 eV (2.9%), where the percentages are of those energies' mean size.", "method": "Plane-wave PAW DFT. rev-vdW-DF2 made the structures and vibrations, from starts that learned potentials proposed, and r²SCAN+rVV10, optB88-vdW and RPBE are single points on those structures. optB88-vdW is close kin to rev-vdW-DF2, so their agreement shows little, and RPBE has no dispersion, so it binds large fragments too weakly. A star marks what is adsorbed. Each fragment is alone in its cell on a clean face, where a film that grows is crowded and rough. Energies are electronic, with no zero-point energy unless they say so. The slab is Ir96, with its lowest 64 atoms held, in a cell of 1.03 nm² by 30 Å, with a dipole correction. Its k-mesh is 2×2 shifted for structures and 3×3 shifted for energies, which are extrapolated from a Gaussian smearing of 0.2 eV. Each energy had a search for lower electronic states. rev-vdW-DF2's also tested for a magnet, and the other methods have spin only where it found one. Free molecules and solids were relaxed in rev-vdW-DF2 too, in cells and meshes of their own, and each method has one cutoff for them and the slab. Atoms count as bonded within 1.22 times the sum of their covalent radii plus 0.1 Å, and hollows of different stacking aren't told apart. Wavenumbers are with the slab held still, so by the reduced mass the stretch of a bond to one of its atoms is too low, by up to about half where that atom is much the lighter.", "search": "The learned potential PET-MAD relaxed 112 starts, which were made by bringing the free molecule down onto the face, so a form that lies behind a barrier isn't among them. It then tried 64 changes to the lowest. Another learned potential relaxed 144 more starts. DFT relaxed 5 of the proposed structures.", "known_errors": ["Against 9 binding energies of H, O and small molecules on Ru, Rh and Ir, derived from measurements, the mean absolute error was 0.33 eV (29% of the mean size) in rev-vdW-DF2, 0.49 (43%) in r²SCAN+rVV10, 0.33 (29%) in optB88-vdW and 0.29 (25%) in RPBE. In rev-vdW-DF2, all of them were too strong. RPBE's error is mostly that of NH₃ and two alkanes, which it binds too weakly or not at all. In rev-vdW-DF2, 7 differences between them of over 0.2 eV (0.61 on average) were 25% off, and 100% had the right sign. So rev-vdW-DF2 missed our pass mark (0.2 eV and 25%, with differences under 50% off and 85% right in sign). Trends between faces are barely tested. No measured case had a halogen, a precursor or a large ligand, or was on Mo or a compound.", "A random 75 early fragments were searched again, about three times as hard and from another seed. In rev-vdW-DF2 that found a state over 0.1 eV lower (3% of a mean formation energy) in 6 of them, by at most 0.8 eV. The larger ones among them had had about 50 to 65 starts on PET-MAD, where later ones have 112."], "first_starts_that_became_something_else_on_PET-MAD": {"SiHCl2* + H*": 58, "SiCl2* + 2 H*": 40}, "outcome": "No minimum was found in which it stays whole. In rev-vdW-DF2 the lowest of its starts relaxed to SiHCl2* + H*.", "run_times": ["a search for a fragment's poses with the learned potential PET-MAD (101 atoms): 853 s on 16 vCPUs (Intel Xeon).", "relaxations with a learned potential, and not DFT (101 atoms): 21 s on one shared H100.", "rev-vdW-DF2 relaxation of a slab, 6 runs (96 to 101 atoms): 58 to 601 s each on 16 vCPUs (AMD EPYC, Intel Xeon).", "rev-vdW-DF2 single point on a slab, with a search for lower electronic states, 2 runs (96 atoms): 37 to 456 s each on 16 vCPUs (AMD EPYC).", "r²SCAN+rVV10 single point on a slab, with a search for lower electronic states (96 atoms): 276 s on 16 vCPUs (AMD EPYC).", "optB88-vdW single point on a slab, with a search for lower electronic states (96 atoms): 70 s on 16 vCPUs (AMD EPYC).", "RPBE single point on a slab, with a search for lower electronic states (96 atoms): 52 s on 16 vCPUs (AMD EPYC)."]}